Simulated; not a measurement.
{"formula": "HoHS", "space_group": "P-6m2", "property": "refractive index and optical absorption", "method": {"name": "r²SCAN by independent particles, moved to HSE06's gap, without excitons, local fields, phonons or spin–orbit coupling", "program": "our DFT code", "known_error": "We have no test with 4f electrons held in the core, and in our tests on 54 other crystals with direct gaps over 1.2 eV, it missed the refractive index measured below the gap by 3% on average."}, "notes": ["The 4f electrons of Ho are held in the core, so every transition from or to them is missing, and the real crystal can absorb light below these onsets.", "The onsets share the error of HSE06's gap. In our tests on six semiconductors with 4f electrons in the core, HSE06's gap was narrower than the measured one, mostly an edge of absorption, by 0.35 eV on average and by up to 0.6.", "The remaining notes are on the crystal's structure and ground state.", "Ho is calculated as trivalent, with its 4f electrons held in the core, so their moment and levels are left out. Its PAW file is pslibrary's, regenerated with an added f projector that was set by agreement with VASP.", "The gap in r²SCAN is usually too narrow, but the 4f levels that are left out, above all Pr's and Tb's, can really lie inside a wide gap, and make the real one narrower still."], "caution": "Some of these results are doubtful; see the notes after them.", "structure": {"cell": {"a": 3.71, "c": 3.718}, "sites": [["Ho", "1a", 0, 0, 0], ["H", "1c", "1/3", "2/3", 0], ["S", "1f", "2/3", "1/3", 0.5]], "relaxed_in": "r²SCAN", "starting_structure": "a calculated one, made by putting other elements into a structure from the Materials Project or the Crystallography Open Database and relaxing it with the learned potential PET-OMat"}, "values": {"refractive_index_at_long_wavelengths": 2.61, "electronic_permittivity": 6.81, "refractive_index_at_589_nm": 2.76, "refractive_index_at_589_nm_by_polarisation": {"across c": 2.78, "along c": 2.72}, "birefringence_at_long_wavelengths": 0.03, "birefringence_at_589_nm": 0.059, "abbe_number": null, "onset_of_direct_absorption_at_1_per_μm_eV": 3.05, "onset_above_band_gap_eV": 0.63, "onset_of_direct_absorption_at_10_per_μm_eV": 4.02, "direct_absorption_at_589_nm_per_μm": 0, "efficiency_of_an_ideal_solar_cell_0.5_μm_thick_by_direct_absorption_percent": 3.1}, "ground_state": {"method": "r²SCAN", "program": "our DFT code", "energy_above_hull_meV_per_atom": 0, "magnetic_order_without_4f_moments": "none"}, "notes_on_the_results": {"notes": ["Every transition is moved up by 0.42 eV, which makes the least direct gap 3.05 eV, as in HSE06. The band gap in HSE06 is 2.42 eV, and without phonons nothing is absorbed between the two.", "The transition across r²SCAN's least direct gap, at A, is allowed: its Kane energy 2|p|²/m is 11.36 eV, as a mean over polarisations (17 across c and 0.00 along c). That is summed over the 2 transitions within about 0.03 eV of the lowest.", "Some polarisation reaches 1 per μm at 3.05 eV, and at 4.10 eV all of them do, a spread of 1.06 eV. By axis, it is first reached at 3.05 eV across c and 4.10 eV along c.", "Up to 10 eV, the mean ε₂, smoothed by 0.1 eV, has peaks of 12 at 5.0 eV and 12 at 6.6 eV.", "The mean index rises by 0.1295 from 656 to 486 nm, for an Abbe number of 13.6, which doesn't count, since with phonons the crystal would absorb some of that light across its indirect gap.", "Sunlight (AM1.5G) offers 7.3 mA/cm² above the band gap of 2.42 eV, of which a film 500 nm thick on a mirror, with no reflection at its front, absorbs 1.6 by direct transitions. With only the radiative loss of a perfect absorber with that gap, a film's efficiency would be 3.1%. With so indirect a gap a real film also absorbs with a phonon's help, as silicon does, and could be far more efficient."]}, "run_times": {"this_property": ["Our DFT code, HSE06 single point (3 atoms, 6×6×6 k-mesh): 4 s on 16 vCPUs (AMD EPYC).", "Our DFT code, r²SCAN single point with independent-particle optics (3 atoms, 8×8×8 k-mesh, 25 bands, k·p interpolation between the k-points): 21 s on 4 vCPUs (Intel Xeon).", "Our DFT code, r²SCAN single point with independent-particle optics (3 atoms, 8×8×8 k-mesh, 1 k-point for the optics, 11 empty bands): 7 s on 4 vCPUs (Intel Xeon).", "Together these used 2.9 vCPU-minutes."]}}